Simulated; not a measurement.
{"formula": "Zr5Zn4Ga", "space_group": "P4/mmm", "property": "relaxed structure and formation energy", "method": {"name": "r²SCAN", "program": "dft", "known_error": "On alloys and other crystals with few anions or none in our tests, it missed measured formation enthalpies by 0.05 eV per atom and volumes by 1.5% on average. Its competing phases and elements may have used any of our builds. Put on one zero, their energies agreed within 0.13 meV per atom in nine of ten, but about one magnetic run in fifty ended in another state."}, "notes": ["A learned potential took the relaxation's first steps, and DFT finished it. No distortion of lower symmetry was looked for, except any that an order of spins or orbitals brings, so the crystal may be unstable against one.", "The hull is built from a list of measured and predicted phases of these elements, in the same method. Most of those were relaxed by a learned potential and then loosely by DFT, which in a few left the potential's cell as it was.", "In our tests the cohesive energies of 22 transition metals missed by 0.4 eV per atom on average, and a compound carries its elements' errors in proportion.", "The states at the Fermi level are averaged over about 0.1 eV.", "A label such as Zr1 counts that element's sites, in the structure's order.", "The formation energy is relative to ω-Zr (lower in r²SCAN than its usual form), hcp Zn and α-Ga.", "Our list of phases has no other structure of this formula, so none was compared."], "structure": {"cell": {"a": 3.293, "c": 17.006}, "sites": [["Zr", "1a", 0, 0, 0], ["Zr", "2g", 0, 0, 0.1975], ["Zr", "2g", 0, 0, 0.3967], ["Zn", "2h", 0.5, 0.5, 0.0985], ["Zn", "2h", 0.5, 0.5, 0.2943], ["Ga", "1d", 0.5, 0.5, 0.5]], "relaxed_in": "r²SCAN", "before_relaxation": {"source": "a calculated one from the Alexandria database", "space_group": "P4/mmm", "cell": {"a": 3.273, "c": 17.505}, "sites": [["Zr", "1a", 0, 0, 0], ["Zr", "2g", 0, 0, 0.1968], ["Zr", "2g", 0, 0, 0.3965], ["Zn", "2h", 0.5, 0.5, 0.0981], ["Zn", "2h", 0.5, 0.5, 0.2945], ["Ga", "1d", 0.5, 0.5, 0.5]]}}, "values": {"formation_energy_eV_per_atom": -0.353, "energy_above_hull_meV_per_atom": 52, "cohesive_energy_eV_per_atom": 4.07, "band_gap_eV": 0.0, "states_at_fermi_level_per_eV_per_atom": 0.49, "unenhanced_sommerfeld_coefficient_mJ_per_K2_per_mol_of_atoms": 1.15, "density_g_per_cm3": 7.09, "volume_Å3_per_atom": 18.45, "magnetic_order": "none", "dimensions_of_bonding": 3, "is_polar": false, "nearest_neighbours_Å": {"Zr–Zn": 2.85, "Zr–Ga": 2.92}, "neighbours": {"Zr1": "8 Zn at 2.87 Å and 6 Zr (4 at 3.29 and 2 at 3.36 Å)", "Zr2": "8 Zn (4 at 2.85 and 4 at 2.87 Å) and 6 Zr (4 at 3.29, 1 at 3.36 and 1 at 3.39 Å)", "Zr3": "4 Zn at 2.91 Å, 4 Ga at 2.92 Å and 6 Zr (4 at 3.29, 1 at 3.39 and 1 at 3.51 Å)", "Zn1": "8 Zr at 2.87 Å and 6 Zn (4 at 3.29, 1 at 3.33 and 1 at 3.35 Å)", "Zn2": "8 Zr (4 at 2.85 and 4 at 2.91 Å) and 5 Zn (4 at 3.29 and 1 at 3.33 Å)", "Ga": "8 Zr at 2.92 Å and 4 Ga at 3.29 Å"}, "shortest_distances_of_other_pairs_Å": {"Zn–Ga": 3.5}, "lowest_mixture_of_other_formulas": [{"formula": "ZrZn", "space_group": "Pm-3m", "share_of_atoms": 0.6, "formation_energy_eV_per_atom": -0.322, "structure_is_from": "the Materials Project"}, {"formula": "Zr3Ga2", "space_group": "P4/mbm", "share_of_atoms": 0.25, "formation_energy_eV_per_atom": -0.619, "structure_is_from": "the Materials Project"}, {"formula": "ZrZn2", "space_group": "Fd-3m", "share_of_atoms": 0.15, "formation_energy_eV_per_atom": -0.374, "structure_is_from": "the Materials Project"}], "energy_above_that_mixture_meV_per_atom": 52}, "notes_on_the_results": {"notes": ["No lower state came from starting with parallel or opposed spins."]}, "run_times": {"relaxation_and_ground_state": ["The learned potential PET-MAD, first guess at the structure, which DFT may not use (10 atoms): 14 s on 4 vCPUs (AMD EPYC).", "r²SCAN single point, 11 runs: from 8 s (10 atoms, 162 k-points, light settings) to 27 s (20 atoms, 81 k-points, spin-polarised, light settings) on 4 vCPUs (AMD EPYC), summing to 2.8 min.", "r²SCAN single point, 2 runs (20 atoms, spin-polarised, light settings): 13 s (128 k-points) and 20 s (100 k-points) on 16 vCPUs (AMD EPYC).", "r²SCAN relaxation (10 atoms, 196 k-points, 8 steps): 30 s on 4 vCPUs (AMD EPYC).", "r²SCAN relaxation, 2 runs (10 atoms, 6 steps): 12 s (256 k-points) and 14 s (484 k-points) on 16 vCPUs (AMD EPYC).", "r²SCAN single point with band energies (10 atoms, 288 k-points, bands at 141 k-points): 10 s on 16 vCPUs (AMD EPYC).", "Together these used 33 vCPU-minutes."]}}